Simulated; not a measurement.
{"property": "binding of a point defect to a dislocation", "host": "Ge", "host_structure": "diamond-cubic", "dislocation": "30° Shockley partial", "burgers_vector": "1/6⟨112⟩, 2.32 Å long", "line": "⟨110⟩", "glide_plane": "{111}", "form": "glide set, with its core atoms paired along the line", "defect": "C in place of Ge", "series": ["Substitutes for Ge, and its vacancy, at the 30° Shockley partial in Ge, by defect", "C in place of Ge at the dislocations of Ge, by dislocation", "Substitutional C at the 30° Shockley partial in diamond-cubic elements, by host"], "definition": "The defect's energy in the perfect crystal less that at its best place found at the core, each over the same cell without it, so that a positive value means attraction. The defect is defined by the atoms added and removed, and may take any shape. The main value has the Fermi level at the middle of each method's own gap, and on each side the charge that HSE06 makes stable there, among those found. The cores' own bands keep their filling.", "cell": "A periodic cell of 576 atoms, 16.1 Å long along the line, has two straight dislocations of opposite sign, joined by a ribbon of intrinsic stacking fault. Each lies 19 Å from the nearest other, and the cell was strained to cancel its mean stress, except along the line. One dislocation takes the defect.", "method": "Plane-wave PAW DFT in our DFT code, at 0 K, with no vibrations or spin–orbit coupling. Every run has a cutoff of 330 eV (the middle of its fade, and below the program's default for many elements), with our DFT code's larger frozen core for Ge, and Gaussian smearing of 0.01 eV. r²SCAN relaxed the structures, at its own lattice. The values in HSE06 and a dielectric-dependent r²SCAN hybrid (5.6% exact exchange, which is 1/ε∞ in r²SCAN) are single points on those. Each supercell's energy follows our DFT code's search for lower electronic states, magnetic ones included. The reference is a perfect supercell of 576 atoms with the same length along the line. Forces are under 0.02 eV/Å, at the k-point (¼, ¼, ¼). Charged cells have Kumagai and Oba's correction, with r²SCAN's static permittivity (a mean of 17.7), and the two cells are aligned by the potential at the atoms farthest from the cores. A charge counts only where our own test finds its carriers bound to the defect, and not spread through the cell or along a core. A carrier that only a hybrid's own relaxation would trap is missed.", "search": "At the core the learned potential PET-MAD made 79 relaxations, from unlike sites and from random leaps. At each charge of the main search another learned potential relaxed 59 starts. DFT relaxed 16 structures: the lowest of those and some sites picked for their strain or bonding, and at other charges its own lowest and some with a bond opened. The perfect crystal was searched likewise, with 3 in DFT.", "known_errors": "This kind of calculation missed its small check against measurements. In Si, r²SCAN binds neutral O 44% and neutral B 90% more strongly than measured, and neutral Au 53% more weakly, though measurements average over sites. A weaker check of sites, mostly against images of nitride alloys, passed with 9 of 10: in eight cases in GaN, AlN and diamond (four from one experiment) r²SCAN puts the solute on the observed side of the core, as its size alone would, and in GaN it picks the dislocation that gathers more Al, but not the one that gathers more Mg. Binding energies in other hosts, and the charge levels, are unchecked. In 15 repeats, a cell with 1.8 times the atoms changed r²SCAN's binding by 0.025 eV (3%) on average, and by up to 0.08 eV (20%) for a charged dopant in GaAs. In 5, a longer line changed it by 0.016 eV (1%) on average. In 29 random cases, two searches from different seeds, one twice as wide and neither with exchanges of atoms, gave main values within 0.05 eV in 25. For a vacancy and an interstitial in SiC they differed by 0.6 and 0.7 eV (19 and 66%). In 6 cases the energy at some charge differed by over 0.1 eV, so the other charges and the levels are less sure. On 67 bindings in 14 semiconductors, r²SCAN in VASP differed by 0.024 eV (2%) on average, and at most by 0.18 eV (43%), for Cu in InP. That leaves out five in which VASP ended in another spin state, and those in which it gave no value. In 58 tests of r²SCAN, PBEsol and RPBE on small cells, these settings gave forces within 0.5% of those at 600 eV with the default cores.", "doubts": ["Some of these results are doubtful; see the notes after them."], "charge": {"at_the_core": 0, "in_the_perfect_crystal": 0}, "binding_energy_eV": {"r²SCAN": 0.57, "HSE06": 0.6, "dielectric-dependent r²SCAN hybrid": 0.58}, "agreement": "All find attraction. They span 0.03 eV, or 5% of their mean size.", "by_charge": {"+2": {"r²SCAN at the core": "leaves holes in a band", "r²SCAN in the perfect crystal": "leaves holes in a band"}, "0": {"r²SCAN at the core": "4 Ge at 2.05–2.10 Å, 0.0 μB", "r²SCAN in the perfect crystal": "4 Ge at 2.10–2.11 Å, 0.0 μB", "binding_eV": {"r²SCAN": 0.57, "HSE06": 0.6}}, "−1": {"r²SCAN at the core": "3 Ge at 1.97–1.98 Å, 1.0 μB, but not stable while the clean core is neutral, so the core itself may hold these carriers", "r²SCAN in the perfect crystal": "not calculated"}, "−2": {"r²SCAN at the core": "3 Ge at 1.94–1.95 Å, 0.0 μB, but not stable while the clean core is neutral, so the core itself may hold these carriers", "r²SCAN in the perfect crystal": "leaves electrons in a band"}}, "charge_levels": {"about": "Transitions between the charges that count, in eV above the perfect crystal's valence edge, so with no shallow, hydrogen-like ones. HSE06 has only the charges that r²SCAN makes stable in or near its gap, at the core or in the crystal. The core's are given only within the window in which the clean core stays neutral, as judged by the clean array's bands and by opening a bond to trap two carriers.", "r²SCAN": {"crystal's_gap": 0.34, "in_the_perfect_crystal": "none found", "window": [0.09, 0.23], "at_the_core": "none found", "binding_eV_with_the_Fermi_level_at_the_window's_ends": [0.57, 0.57]}, "HSE06": {"crystal's_gap": 0.77, "in_the_perfect_crystal": "none found", "window": [0.11, 0.61], "at_the_core": "none found", "binding_eV_with_the_Fermi_level_at_the_window's_ends": [0.6, 0.6]}}, "by_place": {"about": "r²SCAN's binding at each unlike place that it relaxed, with the charge 0 there and in the perfect crystal.", "columns": ["x from the core's middle (Å)", "y", "the clean site's volume (% over the crystal's)", "nearest atoms", "binding (eV)"], "rows": [[-1.1, 4.2, -4.8, "4 Ge at 2.05–2.10 Å", 0.57], [2.4, 4.1, -2.8, "4 Ge at 2.06–2.14 Å", 0.33], [0.1, 3.3, -0.2, "4 Ge at 2.08–2.10 Å", 0.32], [0.1, 1.0, 1.7, "4 Ge at 2.04–2.20 Å", 0.01], [11.2, -9.2, 0.1, "4 Ge at 2.10–2.11 Å", -0.01, "between the dislocations"], [-2.0, 0.0, 8.5, "4 Ge at 2.12–2.13 Å", -0.37]]}, "structures_in_r²SCAN": {"about": "Of the main states. Atoms are given in Å from the guest, with z along the line, and at the core y normal to {111}. The crystal's nearest neighbours are 2.46 Å apart. A Löwdin charge depends on its basis, and suits only a comparison of the two places.", "clean_core": {"period_ang": 8.03, "in_8.03_ang_of_line": {"rings_of_3_4_5_or_7_atoms": {"5": 3}, "atoms_without_their_four_usual_neighbours": {}}, "shortest_and_longest_bonds_ang": {"Ge–Ge": [2.41, 2.57]}, "least_and_greatest_bond_angle_deg": [90, 126]}, "at_the_core": {"ang_from_the_core's_middle": 4.3, "side": "the extra half-plane's (compressed)", "clean_site's_Voronoi_volume_percent_over_the_crystal's": -4.8, "clean_site's_neighbours": {"Ge": 4}, "electron's_potential_energy_at_the_clean_site_over_the_far_atoms'_eV": 0.17, "nearest_atoms": "4 Ge at 2.05–2.10 Å", "ang_off_its_site": 0.03, "host_atoms_that_moved_over_0.3_bonds": 0, "Lowdin_charge_e": -0.64, "moment_added_to_the_cell_muB": 0.0, "atoms": ["C 0.00 0.00 0.00", "Ge -0.01 2.05 -0.01", "Ge 1.02 -0.74 1.63", "Ge -1.92 -0.82 0.13", "Ge 0.98 -0.74 -1.71", "Ge 1.18 -3.16 1.21", "Ge 1.10 -3.16 -1.32", "Ge -3.30 -0.14 -1.82", "Ge -1.11 3.06 -1.98", "Ge 3.39 -0.06 1.73", "Ge -1.12 3.06 1.98", "Ge 2.27 3.06 -0.13", "Ge 0.04 -0.14 3.90", "Ge -3.31 -0.14 2.12", "Ge 0.04 -0.14 -3.95", "Ge -2.12 -3.34 0.29", "Ge 3.35 -0.07 -2.14"]}, "in_the_perfect_crystal": {"nearest_atoms": "4 Ge at 2.10–2.11 Å", "ang_off_its_site": 0.0, "host_atoms_that_moved_over_0.3_bonds": 0, "Lowdin_charge_e": -0.61, "moment_added_to_the_cell_muB": 0.0, "relaxation_volume_from_the_cell's_pressure_ang3": -27.0, "atoms": ["C 0.00 0.00 0.00", "Ge 0.00 2.10 0.00", "Ge -1.98 -0.70 0.00", "Ge 0.99 -0.70 1.72", "Ge 0.99 -0.70 -1.72", "Ge -1.13 3.18 1.96", "Ge -3.38 0.01 1.96", "Ge -1.13 3.18 -1.96", "Ge -3.38 0.01 -1.96", "Ge 2.27 3.18 0.00", "Ge 1.12 -3.20 1.95", "Ge -2.25 -3.20 0.00", "Ge 3.39 0.01 1.95", "Ge 1.12 -3.20 -1.95", "Ge 3.39 0.01 -1.95", "Ge -0.01 0.00 -3.92", "Ge -0.01 0.01 3.92"]}}, "notes_on_the_results": {"doubts": ["Our DFT code warned of gap_may_close in HSE06 and the dielectric-dependent r²SCAN hybrid."]}, "run_times": ["r²SCAN relaxation of the host alone in the dipole's cell, with a search for lower electronic states, in our DFT code (576 atoms): 397 s on 32 vCPUs (AMD EPYC).", "a search of a defect's sites and shapes, with the learned potential PET-MAD, 2 runs (576 atoms): 297 to 377 s each on 16 vCPUs (AMD EPYC).", "r²SCAN relaxation of the defect in the dipole's cell, with a search for lower electronic states, in our DFT code, 16 runs (576 atoms): 550 to 1,869 s each on 32 vCPUs (AMD EPYC, Intel Xeon).", "relaxations with a learned potential, and not DFT, 7 runs (576 atoms): 5 to 14 s each on one shared H100.", "HSE06 single point of the defect in the dipole's cell, with a search for lower electronic states, in our DFT code (576 atoms): 52 s on one H200.", "HSE06 single point of the host alone in the dipole's cell, with a search for lower electronic states, in our DFT code (576 atoms): 48 s on one H200.", "r²SCAN relaxation of carriers that the clean core traps, in the dipole's cell, with a search for lower electronic states, in our DFT code, 2 runs (576 atoms): 408 to 462 s each on 32 vCPUs (AMD EPYC).", "dielectric-dependent r²SCAN hybrid single point of the defect in the dipole's cell, with a search for lower electronic states, in our DFT code (576 atoms): 60 s on one H200.", "dielectric-dependent r²SCAN hybrid single point of the host alone in the dipole's cell, with a search for lower electronic states, in our DFT code (576 atoms): 66 s on one H200.", "r²SCAN relaxation of the host alone in the perfect supercell, with a search for lower electronic states, in our DFT code (576 atoms): 359 s on 32 vCPUs (AMD EPYC).", "r²SCAN relaxation of the defect in the perfect supercell, with a search for lower electronic states, in our DFT code, 3 runs (576 atoms): 578 to 814 s each on 32 vCPUs (AMD EPYC, Intel Xeon).", "HSE06 single point of the defect in the perfect supercell, with a search for lower electronic states, in our DFT code (576 atoms): 44 s on one H200.", "HSE06 single point of the host alone in the perfect supercell, with a search for lower electronic states, in our DFT code (576 atoms): 46 s on one H200.", "dielectric-dependent r²SCAN hybrid single point of the defect in the perfect supercell, with a search for lower electronic states, in our DFT code (576 atoms): 64 s on one H200.", "dielectric-dependent r²SCAN hybrid single point of the host alone in the perfect supercell, with a search for lower electronic states, in our DFT code (576 atoms): 62 s on one H200."]}